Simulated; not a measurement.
{"formula": "C15H16N2O4S", "space_group": "P-1", "property": "band gap", "method": {"name": "HSE06, without phonons or spin–orbit coupling, but for the values that name the coupling", "program": "dft", "known_error": "In our tests on crystals of molecules or rare-gas atoms, HSE06's gap was 2 to 4.6 eV narrower than our G₀W₀'s and 3.8 narrower than one measured band gap, though 0.3 above one edge of absorption."}, "notes": ["HSE06's band edges were sought on its k-mesh, at points where the ground state's bands lie at or near their edges, and where its own levels pointed to a narrower gap. So a place that symmetry doesn't fix is usually taken from those bands, and is only rough.", "Coordinates of k are in the reciprocal axes of the conventional cell."], "structure": {"cell": {"a": 8.862, "b": 9.368, "c": 9.834, "alpha": 69.36, "beta": 72.02, "gamma": 81.61}, "sites": [["C", "2i", 0.032, 0.3427, 0.3518], ["C", "2i", 0.0659, 0.6601, 0.7483], ["C", "2i", 0.0865, 0.6264, 0.2059], ["C", "2i", 0.1341, 0.1949, 0.3891], ["C", "2i", 0.1514, 0.4692, 0.2787], ["C", "2i", 0.1963, 0.0465, 0.2142], ["C", "2i", 0.2361, 0.2059, 0.4817], ["C", "2i", 0.2221, 0.0534, 0.0542], ["C", "2i", 0.2652, 0.348, 0.4826], ["C", "2i", 0.3008, 0.0748, 0.5703], ["C", "2i", 0.3214, 0.6813, 0.7602], ["C", "2i", 0.3226, 0.293, 0.1436], ["C", "2i", 0.3538, 0.3591, 0.5731], ["C", "2i", 0.3924, 0.0846, 0.6581], ["C", "2i", 0.4181, 0.2274, 0.6594], ["H", "2i", -0.0142, 0.6587, 0.288], ["H", "2i", 0.0462, 0.6431, 0.5434], ["H", "2i", 0.0503, 0.6286, 0.1088], ["H", "2i", 0.0606, 0.0968, 0.4507], ["H", "2i", 0.1293, 0.9871, 0.0567], ["H", "2i", 0.1781, 0.7087, 0.1689], ["H", "2i", 0.2177, 0.1693, -0.0229], ["H", "2i", 0.279, 0.9651, 0.5672], ["H", "2i", 0.2707, 0.7602, 0.8232], ["H", "2i", 0.3356, 0.5672, 0.8386], ["H", "2i", 0.3367, -0.0009, 0.0136], ["H", "2i", 0.367, 0.5105, 0.1048], ["H", "2i", 0.3714, 0.4711, 0.5729], ["H", "2i", 0.4343, 0.7195, 0.6784], ["H", "2i", 0.4433, 0.9822, 0.7258], ["H", "2i", 0.4887, 0.2364, 0.7283], ["O", "2i", 0.0124, 0.653, 0.8794], ["O", "2i", 0.1364, 0.9377, 0.3208], ["O", "2i", 0.2195, 0.6764, 0.6724], ["O", "2i", 0.2078, 0.4817, 0.3967], ["N", "2i", 0.2297, 0.1735, 0.2445], ["N", "2i", 0.2872, 0.4268, 0.1694], ["S", "2i", 0.4812, 0.2732, 0.0032]], "relaxed_in": "r²SCAN+rVV10", "starting_structure": "a measured one from the Crystallography Open Database"}, "values": {"band_gap_eV": 4.22, "gap_type": "indirect", "valence_top_at": "zone-boundary point k = (0, 0, 0.5)", "conduction_bottom_at": "Γ", "least_direct_gap_eV": 4.25, "least_direct_gap_at": "near k = (0.27, 0.1, 0.43)", "band_gap_with_spin_orbit_eV": 4.22}, "ground_state": {"method": "r²SCAN+rVV10", "program": "dft", "energy_above_hull_meV_per_atom": 203, "band_gap_eV": 3.36, "magnetic_order": "none"}, "notes_on_the_results": {"notes": ["Spin–orbit coupling doesn't change the gap in r²SCAN on this structure, and so is taken not to change HSE06's."]}, "run_times": {"this_property": ["HSE06 single point with band energies (76 atoms, 8 k-points, bands at 5 k-points): 32 s on 32 vCPUs (Intel Xeon).", "r²SCAN single point, 2 runs (76 atoms): 6 s (18 k-points) and 13 s (60 k-points) on 16 vCPUs (AMD EPYC).", "r²SCAN single point with band energies, 2 runs (76 atoms, 18 k-points): 47 s (bands at 69 k-points) and 51 s (bands at 38 k-points) on 16 vCPUs (Intel Xeon).", "r²SCAN+SOC single point with band energies (76 atoms, 18 k-points, with a search for the band edges over many further k-points): 52 s on 16 vCPUs (Intel Xeon).", "Together these used 62 vCPU-minutes.", "Of these, the runs added for a study of the band edges with spin–orbit coupling (methods run: r²SCAN, r²SCAN+SOC) used 45 vCPU-minutes.", "A calculation may also rest on runs that weren't added for it."]}}